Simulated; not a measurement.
{"formula": "Ag2GaAlS4", "space_group": "I-4", "property": "phonon spectrum", "method": {"name": "harmonic phonons by finite displacements in r²SCAN", "program": "The DFT code for the forces and phonopy 4.13 for the interpolation, with our own scripts for the force constants and sums", "known_error": "In our tests of r²SCAN on insulators without moments, the highest optical frequency at Γ, without any longitudinal shift, was typically 1.3% from the measured one (91 crystals) and the entropy at 298 K 1.2% (62), with nine in ten within about 6 and 4%, but one soft polar mode was 30% too low."}, "notes": ["The force constants are from frozen waves at 4 distinct wavevectors, on a superlattice that is at least 11 Å across.", "The LO–TO splitting is from Born charges and ε∞ found by perturbation theory with r²SCAN.", "The optical frequencies at Γ are without the shift of the longitudinal modes.", "The sums over the modes are given whether or not the crystal survives to each temperature, and leave out anharmonicity and thermal expansion.", "An instability between the calculated wavevectors could be missed, as could a weak one to a uniform strain.", "The Debye temperature is that of a Debye spectrum with the same mean frequency, and can lie far from the usual one, which rests on the sound waves.", "The dispersion's lines are in the reciprocal axes of the conventional cell, and run from Γ up to the wave that doubles the primitive cell. A point with * is interpolated, which is least sure for the lowest branches, and can make a real mode imaginary. At ζ = 0 the longitudinal modes have their shift for that direction.", "Wavevectors q are in the reciprocal axes of the conventional cell.", "The remaining notes are on the crystal's structure and ground state.", "r²SCAN puts Cu's and Ag's filled d levels too high, so such a compound's gap is typically 0.6 to 1.1 eV too narrow, and can close."], "structure": {"cell": {"a": 5.745, "c": 10.36}, "sites": [["Ag", "2a", 0, 0, 0], ["Ag", "2c", 0, 0.5, 0.25], ["Ga", "2b", 0, 0, 0.5], ["Al", "2d", 0, 0.5, 0.75], ["S", "8g", 0.2078, 0.2514, 0.6262]], "relaxed_in": "r²SCAN", "starting_structure": "a calculated one from the Open Quantum Materials Database"}, "values": {"has_imaginary_modes": false, "highest_frequency_cm-1": 464, "optical_frequencies_at_gamma_cm-1": [36, 36, 55, 69, 104, 104, 184, 184, 201, 219, 219, 238, 242, 291, 339, 340, 340, 369, 426, 433, 433], "highest_longitudinal_frequency_at_gamma_cm-1": 464, "frequencies_at_zone_boundary_cm-1": {"q = (1/2, 0, 1/2)": [34, 40, 50, 56, 64, 71, 94, 110, 130, 172, 181, 189, 206, 224, 234, 244, 292, 328, 340, 353, 377, 426, 442, 456], "q = (0, 0, 1)": [36, 36, 50, 52, 56, 56, 106, 106, 137, 185, 187, 187, 213, 213, 226, 230, 311, 317, 343, 343, 385, 439, 439, 459], "q = (1/2, 1/2, 0)": [39, 40, 48, 48, 51, 54, 103, 104, 135, 168, 192, 194, 209, 215, 230, 244, 299, 323, 338, 352, 379, 434, 435, 452]}, "dispersion_cm-1": {"(ζ, 0, 0)": {"ζ = 0": [0, 0, 0, 36, 36, 55, 69, 104, 105, 184, 189, 201, 219, 223, 238, 242, 291, 339, 340, 357, 369, 426, 433, 464], "ζ = 1/4*": [27, 33, 39, 45, 55, 63, 80, 103, 106, 176, 186, 199, 212, 223, 239, 244, 290, 336, 339, 354, 373, 425, 437, 461], "ζ = 1/2*": [39, 44, 47, 54, 65, 72, 97, 110, 123, 166, 180, 199, 202, 226, 233, 244, 293, 326, 340, 354, 377, 428, 443, 455], "ζ = 3/4*": [38, 45, 51, 52, 58, 63, 103, 110, 136, 174, 183, 195, 203, 217, 231, 238, 304, 318, 342, 349, 381, 436, 443, 453], "ζ = 1": [36, 36, 50, 52, 56, 56, 106, 106, 137, 185, 187, 187, 213, 213, 226, 230, 311, 317, 343, 343, 385, 439, 439, 459]}, "(ζ, ζ, 0)": {"ζ = 0": [0, 0, 0, 36, 36, 55, 69, 104, 105, 184, 189, 201, 219, 223, 238, 242, 291, 339, 340, 357, 369, 426, 433, 464], "ζ = 1/8*": [22, 23, 37, 40, 47, 58, 75, 103, 105, 183, 186, 199, 213, 224, 240, 243, 290, 338, 339, 355, 371, 425, 435, 463], "ζ = 1/4*": [33, 37, 42, 43, 63, 70, 91, 103, 110, 175, 183, 196, 205, 226, 235, 247, 290, 333, 339, 353, 375, 426, 438, 458], "ζ = 3/8*": [40, 42, 43, 45, 59, 62, 102, 103, 128, 169, 189, 193, 203, 224, 231, 246, 295, 327, 338, 353, 377, 430, 438, 453], "ζ = 1/2": [39, 40, 48, 48, 51, 54, 103, 104, 135, 168, 192, 194, 209, 215, 230, 244, 299, 323, 338, 352, 379, 434, 435, 452]}, "(0, 0, ζ)": {"ζ = 0": [0, 0, 0, 36, 36, 55, 69, 104, 104, 184, 184, 217, 219, 219, 242, 245, 291, 340, 340, 343, 369, 433, 433, 463], "ζ = 1/4*": [15, 15, 34, 39, 39, 55, 74, 104, 104, 185, 185, 214, 218, 218, 240, 242, 293, 339, 341, 341, 373, 434, 434, 462], "ζ = 1/2*": [27, 27, 45, 45, 48, 54, 96, 104, 104, 186, 186, 206, 216, 216, 234, 236, 298, 331, 342, 342, 379, 436, 436, 461], "ζ = 3/4*": [34, 34, 50, 53, 53, 53, 105, 105, 123, 186, 186, 193, 214, 214, 228, 232, 306, 323, 343, 343, 383, 438, 438, 459], "ζ = 1": [36, 36, 50, 52, 56, 56, 106, 106, 137, 185, 187, 187, 213, 213, 226, 230, 311, 317, 343, 343, 385, 439, 439, 459]}}, "density_of_states": {"bin_width_cm-1": 25, "percent_of_modes": [0, 14, 11, 3, 7, 3, 3, 9, 8, 9, 0, 4, 2, 7, 4, 4, 0, 8, 4]}, "mean_frequency_cm-1": 212, "mean_frequency_by_element_cm-1": {"Ag": 68, "Ga": 180, "Al": 327, "S": 264}, "debye_temperature_of_the_mean_frequency_K": 407, "widest_gap_cm-1": 43, "branch_groups": [{"branches": 9, "range_cm-1": [0, 138], "kinetic_energy_percent": {"Ag": 60, "Ga": 19, "S": 16}}, {"branches": 7, "range_cm-1": [165, 247], "kinetic_energy_percent": {"S": 74, "Al": 12}}, {"branches": 4, "range_cm-1": [290, 357], "kinetic_energy_percent": {"S": 80, "Ga": 16}}, {"branches": 1, "range_cm-1": [369, 385], "kinetic_energy_percent": {"S": 88, "Ga": 12}}, {"branches": 3, "range_cm-1": [425, 464], "kinetic_energy_percent": {"Al": 56, "S": 44}}], "zero_point_energy_meV_per_atom": 39.5, "vibrational_free_energy_meV_per_atom": {"50 K": 38, "100 K": 34, "200 K": 14, "298 K": -15, "600 K": -146, "1000 K": -377}, "vibrational_entropy_J_per_K_mol_atoms": {"50 K": 5.6, "100 K": 12.7, "200 K": 24.3, "298 K": 32.7, "600 K": 49.1, "1000 K": 61.6}, "isochoric_heat_capacity_J_per_K_mol_atoms": {"50 K": 7.5, "100 K": 13.4, "200 K": 19.9, "298 K": 22.3, "600 K": 24.2, "1000 K": 24.7}, "isochoric_specific_heat_at_298_K_J_per_g_K": 0.404, "mean_on_site_force_constant_N_per_m": {"Ag": 45, "Ga": 180, "Al": 200, "S": 152}, "rms_displacement_along_one_axis_at_298_K_Å": {"Ag": 0.166, "Ga": 0.104, "Al": 0.101, "S": 0.112}, "rms_displacement_along_one_axis_at_0_K_Å": {"Ag": 0.054, "Ga": 0.044, "Al": 0.052, "S": 0.053}, "rms_displacement_by_axis_at_298_K_Å": {"Ag": {"c": 0.176, "perpendicular to c": 0.16}, "Ga": {"c": 0.104, "perpendicular to c": 0.103}, "Al": {"c": 0.102, "perpendicular to c": 0.101}, "S": {"c": 0.119, "perpendicular to c": 0.108}}}, "ground_state": {"method": "r²SCAN", "program": "dft", "energy_above_hull_meV_per_atom": 1, "magnetic_order": "none"}, "notes_on_the_results": {"notes": ["The zone's boundary is listed only where a wave doubles the cell. The softest mode there has 73% of its kinetic energy on Ag and 17% on S. Ag moves furthest."]}, "run_times": {"this_property": ["r²SCAN single point, 15 runs (8 atoms, 128 k-points): 15 to 22 s each on 4 vCPUs (AMD EPYC), summing to 4.9 min.", "r²SCAN single point, 44 runs (16 atoms, 64 k-points): 7 to 19 s each on 16 vCPUs, summing to 8.3 min.", "r²SCAN DFPT permittivity and Born charges with their ground state (8 atoms, 5×5×5 k-mesh, further k-points of its own for the field's response): 97 s on 4 vCPUs (Intel Xeon Platinum 8259CL).", "phonopy, phonon spectrum and thermal properties from given force constants (8 atoms): 2 s on 4 vCPUs (AMD EPYC).", "phonopy, phonon density of states from given force constants (8 atoms): 2 s on 4 vCPUs (AMD EPYC).", "phonopy, phonon dispersion from given force constants (8 atoms): 1 s on 4 vCPUs (AMD EPYC).", "Together these used 2.7 vCPU-hours."]}}